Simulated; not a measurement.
{"formula": "Ba6Sb2I3Cl", "space_group": "C2/m", "property": "orbital make-up of the electronic states", "method": {"name": "r²SCAN+rVV10, with Löwdin's projections of the states", "program": "our DFT code", "known_error": "In our tests on 61 crystals, our DFT code and VASP agreed within 0.05 eV on a centre and 1 point on a share nine times in ten, but another choice of orbitals often changes a share by 10 to 60% of itself, and typically moves a centre by 0.1 eV, or by 0.3 for an early metal's d and 0.7 for a metal's p."}, "notes": ["Our DFT code projects the states on free atoms' orbitals, made orthogonal by Löwdin's method, and our own script averages over energy, so counts and shares are approximate.", "A shell's centre is the mean energy of the middle 80% of its filled states, over all its element's atoms, and its marks are the means around their 10% and 90% points. Its count includes its share of the bonds, so a formally empty shell has one too.", "Energies are from the Fermi level, and states are counted down to −17 eV. A shell may have gaps between its marks, so its centre is a mean and needn't be a level. Weight in a distant band can pull a mark far out, and the centre too.", "Densities of states are of both spins, and are converged to about 5%, except beside narrow peaks and in dips. Those at the Fermi level are averaged over about 0.1 eV, so beside a steep edge they take in its tail.", "The rest of the states lies in shells that aren't named, such as most elements' outer s, or in no orbital, as between the atoms. Most metals' empty p shells aren't projected on, so their neighbours' counts and shares take in part of that weight.", "The empty d shell of Ba is projected on for the shares, and not for the counts.", "The d shell of Ba is wide enough to take in part of the neighbours' states, so its weight at the Fermi level can be too high.", "These states are calculated without spin–orbit coupling, which would split Ba 5p, I 5p and Sb 5p."], "structure": {"cell": {"a": 21.497, "b": 4.954, "c": 9.735, "beta": 105.39}, "sites": [["Ba", "4i", 0.158, 0, 0.5883], ["Ba", "4i", 0.173, 0, 0.0673], ["Ba", "4i", 0.4982, 0, 0.2665], ["Sb", "4i", 0.339, 0, 0.1787], ["I", "2a", 0, 0, 0], ["I", "4i", 0.3305, 0, 0.6681], ["Cl", "2c", 0, 0, 0.5]], "relaxed_in": "r²SCAN+rVV10", "starting_structure": "a calculated one from the Alexandria database"}, "values": {"filled_shells": {"Ba 5p": {"electrons_per_atom": 6.0, "centre_eV": -14.89, "lower_mark_eV": -15.5, "upper_mark_eV": -14.4}, "Sb 5s": {"electrons_per_atom": 1.8, "centre_eV": -8.83, "lower_mark_eV": -9.5, "upper_mark_eV": -8.7}, "Sb 5p": {"electrons_per_atom": 5.0, "centre_eV": -2.03, "lower_mark_eV": -2.7, "upper_mark_eV": -1.8}, "I 5p": {"electrons_per_atom": 5.7, "centre_eV": -5.43, "lower_mark_eV": -5.8, "upper_mark_eV": -5.1}, "Cl 3p": {"electrons_per_atom": 5.8, "centre_eV": -6.67, "lower_mark_eV": -6.8, "upper_mark_eV": -6.5}}, "states_at_the_fermi_level_per_eV_per_atom": 0.39, "mean_states_per_eV_per_atom_in_ranges_from_the_fermi_level": {"−1.5 to 0 eV": 0.11, "−0.3 to 0 eV": 0.33, "0 to 0.3 eV": 0.49, "0 to 1.5 eV": 0.76}, "shares_at_the_fermi_level_percent": {"Ba 5d": 87, "Sb 5p": 3, "I 5p": 2, "the rest": 8}, "states_at_the_fermi_level_per_eV_per_atom_of_its_element": {"Ba 5d": 0.68, "Sb 5s": 0.002, "Sb 5p": 0.068, "I 5p": 0.031, "Cl 3p": 0.023}}, "ground_state": {"method": "r²SCAN+rVV10", "program": "our DFT code", "energy_above_hull_meV_per_atom": 40, "magnetic_order": "none"}, "notes_on_the_results": {"notes": ["Within 1.5 eV of the Fermi level the density of states, per eV and atom and averaged over about 0.1 eV, is highest (1.15) at the upper end of that range. Unaveraged, it is under 0.002, as in a gap or a very light band, from about −1.53 to −0.78 eV."]}, "run_times": {"this_property": ["Our DFT code, r²SCAN+rVV10 single point with density of states, 2 runs (12 atoms, 256 k-points, 1,372-point k-mesh for the density of states): 75 to 78 s each on 16 vCPUs (AMD EPYC).", "Of these, the runs added for the analysis of the shells (methods run: r²SCAN+rVV10) used 21 vCPU-minutes.", "Of these, the runs added for the analysis of the Fermi level (methods run: r²SCAN+rVV10) used 20 vCPU-minutes.", "A calculation may also rest on runs that weren't added for it."]}}